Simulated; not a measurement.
{"formula": "TlOsO4", "space_group": "I4_1/a", "property": "Bader charges", "method": {"name": "r²SCAN, with Bader's analysis of the density", "program": "our DFT code", "known_error": "In our tests on over 100 crystals, our DFT code's and VASP's mean charges of an element differed by 0.01 e in the median, and by about 0.3 e at most, in perchlorates, where our DFT code's match a calculation with all the electrons."}, "notes": ["A Bader charge is not an oxidation state: in a salt it's usually smaller, and in an alloy it also counts how the atoms share the space.", "Our own script averages the atoms' charges, and gives any maximum of the density on a bond between two like atoms of a non-metal or metalloid to those atoms.", "Electrons between the atoms, as in an electride, count as an atom's unless the density has a maximum there.", "The values leave out spin–orbit coupling.", "The remaining notes are on the crystal's structure and ground state.", "Without a U, r²SCAN can turn an insulating oxide or halide with moments into a metal.", "r²SCAN can give a metal moments that are too large, or that the real one lacks, and can choose the wrong order."], "caution": "The crystal's structure or ground state is in some doubt; see the notes after the results.", "values": {"mean_charges_e": {"Tl": 0.9, "Os": 2.6, "O": -0.87}, "mean_basin_volumes_Å3": {"Tl": 28.2, "Os": 12.7, "O": 16.8}}, "structure": {"origin_choice": 2, "cell": {"a": 5.859, "c": 12.629}, "sites": [["Tl", "4a", 0, 0.25, 0.125], ["Os", "4b", 0, 0.25, 0.625], ["O", "16f", 0.13, 0.0313, 0.6966]], "relaxed_in": "r²SCAN", "starting_structure": "a calculated one, made by putting other elements into a structure from the Materials Project or the Crystallography Open Database and relaxing it with the learned potential PET-OMat"}, "ground_state": {"method": "r²SCAN", "program": "our DFT code", "energy_above_hull_meV_per_atom": 30, "magnetic_order": "antiferromagnetic"}, "notes_on_the_results": {"notes": ["The remaining notes are on the crystal's structure and ground state.", "The Os ions lie on a symmetry axis and, by a rough count from the net moment, may have their d level partly filled, and no run started from a Jahn–Teller distortion that alternates from ion to ion. So r²SCAN could have missed a gap that needs such a distortion, or an order of the orbitals or charges."]}, "run_times": {"this_property": ["Our DFT code, r²SCAN single point with Bader charges (12 atoms, 432 k-points, spin-polarised): 38 s on 16 vCPUs (Intel Xeon)."]}}